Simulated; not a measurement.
{"formula": "RaLaFeO4", "space_group": "I4mm", "property": "refractive index and optical absorption", "method": {"name": "r²SCAN+U by independent particles, moved to HSE06's gap, without excitons, local fields, phonons or spin–orbit coupling", "program": "dft", "known_error": "We have no test on magnets, and in our tests on 54 other crystals with direct gaps over 1.2 eV, it missed the refractive index measured below the gap by 3% on average."}, "notes": ["In a magnet one shift for all transitions is crude, and those within an ion's own shell, which colour many such crystals, are missing. r²SCAN+U misplaces the f levels of La, so the transitions from or to them are unreliable.", "The onsets share the error of HSE06's gap. In our tests on 44 magnetic insulators of 3d metals, HSE06 missed the measured gap, mostly an edge of absorption, by 0.7 eV on average, and was usually too wide.", "The remaining notes are on the crystal's structure and ground state.", "Nearly all the compounds of Ra from which the hull is built are copies of like elements' compounds, so a missing competing phase is likelier than usual.", "In our tests on oxides, the gap in r²SCAN with a U missed measured ones by 0.5 eV on average, and was about as often too wide as too narrow.", "r²SCAN+U can choose the wrong magnetic order, or give one to a crystal that really has none."], "values": {"refractive_index_at_long_wavelengths": 2.11, "electronic_permittivity": 4.44, "refractive_index_at_589_nm": 2.17, "refractive_index_at_589_nm_by_polarisation": {"across c": 2.16, "along c": 2.19}, "birefringence_at_long_wavelengths": 0.029, "birefringence_at_589_nm": 0.025, "abbe_number": 22, "onset_of_direct_absorption_at_1_per_μm_eV": 3.71, "onset_above_band_gap_eV": 0.13, "onset_of_direct_absorption_at_10_per_μm_eV": 4.09, "direct_absorption_at_589_nm_per_μm": 0, "efficiency_of_an_ideal_solar_cell_0.5_μm_thick_by_direct_absorption_percent": 0.6}, "structure": {"cell": {"a": 3.935, "c": 14.015}, "sites": [["Ra", "2a", 0, 0, 0], ["La", "2a", 0, 0, 0.2852], ["Fe", "2a", 0, 0, 0.6674], ["O", "2a", 0, 0, 0.4442], ["O", "2a", 0, 0, 0.8047], ["O", "4b", 0, 0.5, 0.1583]], "relaxed_in": "r²SCAN+U (U = 2.5 eV on Fe)", "starting_structure": "a guess, made by putting other elements into another crystal's structure, with its cell estimated from like compounds, by learned potentials and a fit to DFT's volumes"}, "ground_state": {"method": "r²SCAN+U", "program": "dft", "energy_above_hull_meV_per_atom": 46, "magnetic_order": "antiferromagnetic"}, "notes_on_the_results": {"notes": ["Every transition is moved up by 0.99 eV, which makes the least direct gap 3.59 eV, as in HSE06. That is also its band gap, to within 0.02 eV.", "The transition across r²SCAN+U's least direct gap is weak: its Kane energy 2|p|²/m is 0.01 eV, as a mean over polarisations (0.00 across c and 0.03 along c). That is summed over the 2 transitions within about 0.03 eV of the lowest. The first transition at that point whose mean Kane energy is 1 eV or more lies 1.45 eV higher.", "Some polarisation reaches 1 per μm at 3.69 eV, and at 3.96 eV all of them do, a spread of 0.27 eV. By axis, it is first reached at 3.69 eV across c and 3.96 eV along c.", "Up to 11 eV, the mean ε₂, smoothed by 0.1 eV, has peaks of 3.6 at 5.4 eV, 3.7 at 6.8 eV and 5.4 at 9.7 eV."]}, "run_times": {"this_property": ["HSE06 single point with band energies (14 atoms, 36 k-points, bands at 6 k-points, spin-polarised): 42 s on 32 vCPUs (Intel Xeon).", "r²SCAN+U single point with independent-particle optics, 2 runs (14 atoms, 200 k-points, spin-polarised): 21 s (1 k-point for the optics, 68 empty bands) and 13 min (90 empty bands, k·p interpolation between the k-points) on 16 vCPUs.", "Together these used 3.9 vCPU-hours."]}}